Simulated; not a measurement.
{"formula": "As", "space_group": "Cmce", "property": "Seebeck coefficient against doping and temperature", "of": {"carriers": "electrons"}, "method": {"name": "Boltzmann equation at a constant relaxation time, on r²SCAN's bands with spin–orbit coupling and without rVV10", "program": "The DFT code and BoltzTraP2 26.3.1", "known_error": "In our tests on six undoped semimetals at 300 K, it had the wrong sign in four, and missed the measured coefficients by 9 to 177 μV/K. In later tests with the DFT code on ScAs and WSi₂, whose bands overlap by over 1 eV, it had the right signs, and missed their small coefficients by up to 7 μV/K. In our tests on 18 doped crystals with gaps under 1 eV in r²SCAN, it missed 76 measured coefficients by 24 μV/K in the median, and nine in ten by under 100."}, "notes": ["BoltzTraP2 interpolated the bands from 280 k-points that symmetry leaves distinct, and misses further points near the edges by about 2 meV.", "The undoped values hang on the gap, and the coefficient above all on the assumption that electrons and holes have the same relaxation time.", "Each mass is that of one parabolic band with as many electrons and the same conductivity or Seebeck coefficient. Those are of the electrons alone, and count the undoped crystal's own among them.", "The values without an axis are for grains of all orientations side by side.", "While one sign of carrier conducts, the coefficient depends on how the relaxation time changes with energy, and not on its length. The second set of values has scattering in proportion to the density of states, which in doped crystals missed measurements by more, nearly always falling short, and sometimes had the wrong sign.", "Doping only moves the Fermi level in the static crystal's bands, which is crude at 10²¹ per cm³. Phonon drag and polarons are left out, and whether the crystal can be so doped or so heated isn't calculated."], "caution": "Some of these results are doubtful; see the notes after them.", "values": {"net_doping_per_cm3": [1e+18, 1e+19, 1e+20, 1e+21], "seebeck_coefficient_microvolt_per_K": {"300 K": [-88, -130, -56, null], "600 K": [-63, -128, -123, -73], "900 K": [-61, -98, -174, -102]}, "seebeck_coefficient_with_scattering_by_density_of_states_microvolt_per_K": {"300 K": [-90, -69, -9, null], "600 K": [-65, -78, -27, 4], "900 K": [-49, -57, -47, -3]}, "seebeck_coefficient_by_axis_microvolt_per_K": {"a": {"300 K": [14, -143, -84, null], "600 K": [59, -70, -193, -86], "900 K": [41, -21, -240, -123]}, "b": {"300 K": [-183, -151, -56, null], "600 K": [-158, -185, -117, -65], "900 K": [-156, -175, -170, -90]}, "c": {"300 K": [-20, -100, -48, null], "600 K": [22, -52, -119, -79], "900 K": [28, -11, -163, -111]}}, "conductivity_over_relaxation_time_1e18_per_ohm_m_s": {"300 K": [0.51, 1.5, 10, null], "600 K": [1.7, 2.1, 10, 67], "900 K": [3.6, 3.8, 9.6, 63]}, "conductivity_over_relaxation_time_by_axis_1e18_per_ohm_m_s": {"a": {"300 K": [0.076, 0.19, 1.8, null], "600 K": [0.39, 0.4, 2.3, 33], "900 K": [1.2, 1.2, 2.8, 31]}, "b": {"300 K": [0.66, 2.5, 22, null], "600 K": [2.5, 3.5, 20, 110], "900 K": [5.3, 6.0, 18, 100]}, "c": {"300 K": [0.79, 1.8, 7.8, null], "600 K": [2.2, 2.4, 8.0, 61], "900 K": [4.4, 4.3, 8.2, 58]}}, "undoped_seebeck_coefficient_microvolt_per_K": {"300 K": -44, "600 K": -53, "900 K": -57}, "undoped_seebeck_coefficient_with_scattering_by_density_of_states_microvolt_per_K": {"300 K": -76, "600 K": -62, "900 K": -48}, "undoped_seebeck_coefficient_by_axis_microvolt_per_K": {"a": {"300 K": 80, "600 K": 73, "900 K": 48}, "b": {"300 K": -158, "600 K": -152, "900 K": -154}, "c": {"300 K": 25, "600 K": 31, "900 K": 32}}, "undoped_conductivity_over_relaxation_time_1e18_per_ohm_m_s": {"300 K": 0.47, "600 K": 1.7, "900 K": 3.6}, "undoped_conductivity_over_relaxation_time_by_axis_1e18_per_ohm_m_s": {"a": {"300 K": 0.078, "600 K": 0.4, "900 K": 1.2}, "b": {"300 K": 0.55, "600 K": 2.4, "900 K": 5.3}, "c": {"300 K": 0.78, "600 K": 2.3, "900 K": 4.4}}, "undoped_carriers_of_each_sign_per_cm3": {"300 K": 1.7e+18, "600 K": 8.2e+18, "900 K": 2.1e+19}, "fermi_level_above_the_conduction_band_bottom_eV": {"300 K": [0.0, 0.06, 0.23, null], "600 K": [0.0, 0.04, 0.21, 0.49], "900 K": [0.0, 0.02, 0.16, 0.46]}, "conductivity_mass_in_electron_masses": {"300 K": [0.17, 0.19, 0.27, null], "600 K": [0.22, 0.23, 0.28, 0.42], "900 K": [0.27, 0.27, 0.31, 0.45]}, "seebeck_mass_in_electron_masses": {"300 K": [0.23, 0.25, 0.41, null], "600 K": [0.31, 0.33, 0.51, 1.3], "900 K": [0.47, 0.48, 0.64, 1.2]}, "highest_power_factor_over_relaxation_time_1e10_W_per_m_K2_s": {"300 K": 12, "600 K": 37, "900 K": 65}, "doping_at_that_power_factor_per_cm3": {"300 K": 7e+20, "600 K": 7e+20, "900 K": 9e+20}, "seebeck_coefficient_at_that_power_factor_microvolt_per_K": {"300 K": -47, "600 K": -83, "900 K": -107}, "with_a_coefficient_of_at_least_100_microvolt_per_K": {"highest_power_factor_over_relaxation_time_1e10_W_per_m_K2_s": {"300 K": 2.8, "600 K": 32}, "doping_at_that_power_factor_per_cm3": {"300 K": 2e+19, "600 K": 4e+20}, "seebeck_coefficient_at_that_power_factor_microvolt_per_K": {"300 K": -101, "600 K": -100}}, "gap_of_these_bands_eV": 0.03}, "structure": {"cell": {"a": 3.653, "b": 11.128, "c": 4.632}, "sites": [["As", "8f", 0, 0.1073, 0.0699]], "relaxed_in": "r²SCAN+rVV10", "starting_structure": "a measured one from the Crystallography Open Database"}, "ground_state": {"method": "r²SCAN+rVV10", "program": "dft", "energy_above_hull_meV_per_atom": 0, "magnetic_order": "none"}, "notes_on_the_results": {"notes": ["The undoped crystal's own electrons and holes change the coefficient by 10 μV/K or more up to 10¹⁸ per cm³ at 300 K, up to 10¹⁹ at 600 K and up to 10²⁰ at 900 K, and the second set's often at heavier doping and lower temperature too. Those values hang on the gap, and on giving electrons and holes the same relaxation time. r²SCAN usually makes a gap too narrow. HSE06 gives these bands a gap of 0.28 eV.", "The bands have a gap of 0.03 eV, against a gap or overlap of under 0.05 eV without spin–orbit coupling. A narrow gap or an overlap can change much with the method, and these results with it.", "Within 0.3 eV of their bottom, the conduction bands have minima at the zone-boundary point k = (0, 1, 0) (one valley) and at a point near k = (0.33, 0.67, 0) (4 valleys, 0.29 eV higher). Here k is in the reciprocal axes of the conventional cell. Valleys with a barrier of under 15 meV between them count as one.", "If the real crystal has a gap, even HSE06 may leave it too narrow or closed, since the structure was relaxed without one, which can move the bonds that set it.", "A null Seebeck coefficient at one doping is where the Fermi level would lie over 0.5 eV beyond the gap, which wasn't calculated.", "The highest power factor is sought among the dopings of 10¹⁷ to 10²¹ per cm³ that give the coefficient the carriers' own sign, and leave the Fermi level within 0.5 eV of the gap. At 300 and 600 K its coefficient is under 100 μV/K in size, so the carriers' own conduction of heat would leave a poor thermoelectric.", "The remaining notes are on the crystal's structure and ground state.", "The ground state's bands, in r²SCAN+rVV10, touch or overlap only slightly, and that functional can close a real gap."]}, "run_times": {"this_property": ["r²SCAN single point, 2 runs (4 atoms): 6 s (120 k-points) and 27 s (2,160 k-points) on 4 vCPUs (AMD EPYC).", "r²SCAN single point with band energies, 2 runs (4 atoms, 480 k-points): 9 s (bands at 4 k-points) and 19 s (bands at 374 k-points) on 4 vCPUs (AMD EPYC).", "r²SCAN single point with band energies (4 atoms, 480 k-points, bands at 1,234 k-points): 10 s on 16 vCPUs (AMD EPYC).", "r²SCAN+SOC single point with band energies, 4 runs (4 atoms, 540 k-points): from 8 s (bands at 80 k-points) to 11 s (bands at 111 k-points) on 16 vCPUs (AMD EPYC), summing to 39 s.", "BoltzTraP2, band interpolation and Boltzmann transport (4 atoms, 5 bands, 280 irreducible k-points): 24 s on 4 vCPUs (AMD EPYC).", "BoltzTraP2, band interpolation and search for valleys (4 atoms, 5 bands, 280 irreducible k-points): 18 s on 4 vCPUs (AMD EPYC).", "Together these used 20 vCPU-minutes."]}}